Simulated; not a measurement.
{"formula": "Mo2GaC", "space_group": "P6_3/mmc", "property": "relaxed structure and formation energy", "method": {"name": "r²SCAN", "program": "dft", "known_error": "On alloys and other crystals with few anions or none in our tests, it missed measured formation enthalpies by 0.05 eV per atom and volumes by 1.5% on average. Its competing phases and elements may have used any of our builds. Put on one zero, their energies agreed within 0.13 meV per atom in nine of ten, but about one magnetic run in fifty ended in another state."}, "notes": ["A learned potential took the relaxation's first steps, and DFT finished it. No distortion of lower symmetry was looked for, except any that an order of spins or orbitals brings, so the crystal may be unstable against one.", "The hull is built from a list of measured and predicted phases of these elements, in the same method. Most of those were relaxed by a learned potential and then loosely by DFT, which in a few left the potential's cell as it was.", "In our tests the cohesive energies of 22 transition metals missed by 0.4 eV per atom on average, and a compound carries its elements' errors in proportion.", "The states at the Fermi level are averaged over about 0.1 eV.", "The formation energy is relative to bcc Mo, α-Ga and graphite.", "Our list of phases has no other structure of this formula, so none was compared."], "values": {"formation_energy_eV_per_atom": -0.126, "energy_above_hull_meV_per_atom": 46, "cohesive_energy_eV_per_atom": 5.55, "band_gap_eV": 0.0, "states_at_fermi_level_per_eV_per_atom": 0.54, "unenhanced_sommerfeld_coefficient_mJ_per_K2_per_mol_of_atoms": 1.28, "density_g_per_cm3": 8.58, "volume_Å3_per_atom": 13.24, "magnetic_order": "none", "dimensions_of_bonding": 3, "is_polar": false, "nearest_neighbours_Å": {"Mo–C": 2.11, "Mo–Ga": 2.75}, "neighbours": {"Mo": "3 C at 2.11 Å, 3 Ga at 2.75 Å and 9 Mo (3 at 2.92 and 6 at 3.06 Å)", "Ga": "6 Mo at 2.75 Å and 6 Ga at 3.06 Å [anticuboctahedron]", "C": "6 Mo at 2.11 Å [CMo₆ octahedron]"}, "lowest_mixture_of_other_formulas": [{"formula": "MoC", "space_group": "P-6m2", "share_of_atoms": 0.5, "formation_energy_eV_per_atom": -0.159, "structure_is_from": "the Materials Project"}, {"formula": "MoGa2", "space_group": "Cmcm", "share_of_atoms": 0.3, "formation_energy_eV_per_atom": -0.184, "structure_is_from": "Alexandria"}, {"formula": "Mo3Ga", "space_group": "Pm-3n", "share_of_atoms": 0.2, "formation_energy_eV_per_atom": -0.187, "structure_is_from": "the Materials Project"}], "energy_above_that_mixture_meV_per_atom": 46}, "measured": ["The measured superconducting critical temperature is about 4 K (quoted by Ali et al., arXiv:1612.02907, 2016).", "Measured: band gap 0 eV (MAX phase, a metal, no gap).", "Measured: density 8.79 g/cm³ (theoretical density from lattice parameters)."], "structure": {"cell": {"a": 3.056, "c": 13.09}, "sites": [["Mo", "4f", "1/3", "2/3", 0.5889], ["Ga", "2c", "1/3", "2/3", 0.25], ["C", "2a", 0, 0, 0]], "relaxed_in": "r²SCAN", "before_relaxation": {"source": "a calculated one from the Materials Project", "space_group": "P6_3/mmc", "cell": {"a": 3.048, "c": 13.149}, "sites": [["Mo", "4f", "1/3", "2/3", 0.5893], ["Ga", "2c", "1/3", "2/3", 0.25], ["C", "2a", 0, 0, 0]]}}, "notes_on_the_results": {"notes": ["Through its 3 C, Mo shares edges with 3 Mo, and corners with 9 Mo (Mo–C–Mo 93 to 180°). That count leaves out Ga.", "The relaxed crystal is itself among the listed phases, one from the Materials Project, and the Materials Project or the COD lists a sample in its space group.", "No lower state came from starting with parallel or opposed spins."]}, "run_times": {"relaxation_and_ground_state": ["r²SCAN single point, 9 runs (8 atoms): from 5 s (128 k-points, spin-polarised) to 29 s (432 k-points, spin-polarised, light settings) on 4 vCPUs, summing to 2.1 min.", "r²SCAN single point, 2 runs (16 atoms, 216 k-points, spin-polarised, light settings): 5 to 6 s each on 16 vCPUs (AMD EPYC).", "r²SCAN relaxation (8 atoms, 432 k-points, 5 steps): 20 s on 4 vCPUs (Intel Xeon).", "r²SCAN single point with band energies (8 atoms, 507 k-points, bands at 164 k-points): 14 s on 4 vCPUs (Intel Xeon).", "Together these used 13 vCPU-minutes."]}}